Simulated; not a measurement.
{"formula": "Ag2ZnAl3", "space_group": "P6_3/mmc", "property": "relaxed structure and formation energy", "method": {"name": "r²SCAN", "program": "dft", "known_error": "On alloys and other crystals with few anions or none in our tests, it missed measured formation enthalpies by 0.05 eV per atom and volumes by 1.5% on average. Its competing phases and elements may have used any of our builds. Put on one zero, their energies agreed within 0.13 meV per atom in nine of ten, but about one magnetic run in fifty ended in another state."}, "notes": ["A learned potential took the relaxation's first steps, and DFT finished it. No distortion of lower symmetry was looked for, except any that an order of spins or orbitals brings, so the crystal may be unstable against one.", "The hull is built from a list of measured and predicted phases of these elements, in the same method. Most of those were relaxed by a learned potential and then loosely by DFT, which in a few left the potential's cell as it was.", "In our tests the cohesive energies of 22 transition metals missed by 0.4 eV per atom on average, and a compound carries its elements' errors in proportion.", "The states at the Fermi level are averaged over about 0.1 eV.", "A label such as Al1 counts that element's sites, in the structure's order.", "The formation energy is relative to fcc Ag, hcp Zn and fcc Al.", "Our list of phases has no other structure of this formula, so none was compared."], "structure": {"cell": {"a": 2.926, "c": 26.085}, "sites": [["Ag", "4f", "1/3", "2/3", 0.0848], ["Zn", "2b", 0, 0, 0.25], ["Al", "2a", 0, 0, 0], ["Al", "4f", "1/3", "2/3", 0.6693]], "relaxed_in": "r²SCAN", "before_relaxation": {"source": "a calculated one from the Alexandria database", "space_group": "P6_3/mmc", "cell": {"a": 2.981, "c": 26.334}, "sites": [["Ag", "4f", "1/3", "2/3", 0.0838], ["Zn", "2b", 0, 0, 0.25], ["Al", "2a", 0, 0, 0], ["Al", "4f", "1/3", "2/3", 0.6676]]}}, "values": {"formation_energy_eV_per_atom": 0.011, "energy_above_hull_meV_per_atom": 45, "cohesive_energy_eV_per_atom": 2.99, "band_gap_eV": 0.0, "states_at_fermi_level_per_eV_per_atom": 0.34, "unenhanced_sommerfeld_coefficient_mJ_per_K2_per_mol_of_atoms": 0.79, "density_g_per_cm3": 6.22, "volume_Å3_per_atom": 16.12, "magnetic_order": "none", "dimensions_of_bonding": 3, "is_polar": false, "nearest_neighbours_Å": {"Zn–Al": 2.7, "Ag–Al": 2.78}, "neighbours": {"Ag": "6 Al at 2.78 Å and 6 Ag at 2.93 Å [cuboctahedron]", "Zn": "6 Al at 2.70 Å and 6 Zn at 2.93 Å [anticuboctahedron]", "Al1": "6 Ag at 2.78 Å and 6 Al at 2.93 Å [cuboctahedron]", "Al2": "3 Zn at 2.70 Å, 3 Ag at 2.78 Å and 6 Al at 2.93 Å [cuboctahedron]"}, "lowest_mixture_of_other_formulas": [{"formula": "AgAl", "space_group": "Pmmn", "share_of_atoms": 0.5, "formation_energy_eV_per_atom": -0.043, "structure_is_from": "Alexandria"}, {"formula": "AgZn2", "space_group": "Fd-3m", "share_of_atoms": 0.25, "formation_energy_eV_per_atom": -0.048, "structure_is_by_analogy": true}, {"formula": "Al", "share_of_atoms": 0.25}], "energy_above_that_mixture_meV_per_atom": 45}, "notes_on_the_results": {"notes": ["No lower state came from starting with parallel spins."]}, "run_times": {"relaxation_and_ground_state": ["The learned potential PET-MAD, first guess at the structure, which DFT may not use (12 atoms): 12 s on 4 vCPUs (AMD EPYC).", "r²SCAN single point, 5 runs (12 atoms): from 11 s (64 k-points, spin-polarised) to 20 s (288 k-points, spin-polarised, light settings) on 4 vCPUs (AMD EPYC), summing to 76 s.", "r²SCAN relaxation, 2 runs (12 atoms): 9 s (338 k-points, 6 steps) and 15 s (578 k-points, 5 steps) on 16 vCPUs (AMD EPYC).", "r²SCAN single point with band energies (12 atoms, 338 k-points, bands at 122 k-points): 10 s on 16 vCPUs (AMD EPYC).", "Together these used 15 vCPU-minutes."]}}